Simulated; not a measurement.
{"formula": "Ti10Ge3Si3", "space_group": "P-62m", "property": "optical response and colour of a metal", "method": {"name": "r²SCAN", "program": "dft", "known_error": "In our tests on 21 metals, its reflectance near 633 nm missed the measured one by 4 percentage points in the median, but by 19 to 28 in copper, TiN and AuAl₂, and in an earlier test by 38 in VN."}, "notes": ["The spectrum is that of independent particles, without local fields or spin–orbit coupling. The free electrons' damping isn't calculated, but taken as 0.1 eV. The transitions between bands are smeared by 0.1 eV, and their lifetimes, which would smooth peaks and dips, are left out.", "A reflectance is a flat surface's at normal incidence, and the colour is that of its mirror reflection in daylight. They and ε are means over polarisations. The film is free-standing and has that mean ε, and the sunlight is AM1.5G. The sphere is far smaller than the wavelength, and a value for a range is a mean over photon energy.", "The lowest plasmon is taken as the first energy at which ε₁ rises through zero with an ε₂ under 2, or under 5 if that zero is sharp. The strongest peak of energy loss can lie far higher. Over 8 eV ε₁ often grazes zero, so the plasmon can be many eV wide, and another zero could have counted. Its energy hasn't been tested against measurement."], "structure": {"cell": {"a": 7.496, "c": 5.155}, "sites": [["Ti", "3f", 0.2503, 0, 0], ["Ti", "3g", 0.7486, 0, 0.5], ["Ti", "4h", "1/3", "2/3", 0.2534], ["Ge", "3f", 0.6083, 0, 0], ["Si", "3g", 0.389, 0, 0.5]], "relaxed_in": "r²SCAN", "starting_structure": "a calculated one from the Alexandria database"}, "values": {"unscreened_plasma_energy_of_free_electrons_eV": 2.39, "least_unscreened_plasma_energy_over_polarisations_eV": 2.11, "polarisation_of_plasmon_and_onset": "along c", "lowest_plasmon_eV": 18.4, "interband_onset_eV": null, "reflectance_percent": {"450 nm": 48, "550 nm": 55, "633 nm": 56, "650 nm": 56}, "permittivity_at_633_nm": {"ε1": 0.01, "ε2": 24}, "interband_ε2": {"0.5 eV": 46, "0.75 eV": 35, "1 eV": 29, "1.25 eV": 28, "1.5 eV": 30, "2 eV": 23, "3 eV": 10, "5 eV": 8.9}, "colour_CIELAB": {"L*": 78, "a*": 1, "b*": 7, "C*": 7}, "sunlight_absorbed_by_an_opaque_piece_percent": 46, "daylight_through_a_10_nm_film_percent": 24, "width_of_hyperbolic_range_eV": 0.0, "absorption_of_a_small_sphere_in_water_um2_per_um3": {"400 to 700 nm": 16, "700 to 1350 nm": 4.3}, "mean_interband_ε2_from_800_to_2500_nm": 33}, "ground_state": {"method": "r²SCAN", "program": "dft", "energy_above_hull_meV_per_atom": 2, "magnetic_order": "none"}, "notes_on_the_results": {"notes": ["The free electrons' plasma energy is 2.39 eV (2.1 across c and 2.9 along c). The plasmon is given for light polarised along c, where the crystal conducts best. That polarisation's ε₁ first rises through zero at 0.48 eV, but with an ε₂ of 78 that is too damped to count as a plasmon. The lowest zero that is sharp, or has little loss, is the plasmon at 18.40 eV.", "For light polarised along c, the ε₂ of the transitions between bands is already over 1 at 0.3 eV, the lowest energy that is looked at, so no onset is given. A clear window, in which it stays under 1 just above the plasmon, is looked for only where the plasmon lies under 5 eV.", "At 633 nm, by axis, ε is 1.6 + 22i across c and −3.2 + 28i along c. Depending on the polarisation, it reflects 54% across c and 61% along c, a contrast of 7 points.", "The absorption of a small sphere of it in water has no strong, clear peak between 0.5 and 5 eV, but rises to 46 μm² per μm³ by 5 eV. The sphere's plasmon needs ε₁ near −3.5 and a small ε₂.", "From 2.40 eV to 3.28 eV, ε₁ is negative for one polarisation and positive for another, and that is the widest of several such stretches. But to count as hyperbolic it has to be larger in size than ε₂ in both, and no such range is 0.05 eV wide. Within that stretch it comes nearest at 3.04 eV, where ε is 2.3 + 10i across c and −2.3 + 10i along c."]}, "run_times": {"this_property": ["r²SCAN single point with independent-particle optics (16 atoms, 324 k-points, 215 bands, k·p interpolation between the k-points): 2.6 min on 4 vCPUs (AMD EPYC)."]}}